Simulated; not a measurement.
{"formula": "Ca3EuV4O12", "space_group": "Pm", "property": "magnetic ground state among collinear orders", "method": {"name": "r²SCAN+U (U = 1 eV on V)", "program": "dft", "known_error": "On oxides and halides with a U in our tests, it told rightly whether a magnet has a net moment or is an antiferromagnet in 158 of 184, missed measured ordered moments by 0.3 μB on average, and gave an order to 10 of 11 that really have none. Its competing phases and elements may have used any of our builds. Put on one zero, their energies agreed within 0.13 meV per atom in nine of ten, but about one magnetic run in fifty ended in another state."}, "notes": ["The moments are spins alone, and a site's is that within a sphere whose radius is about 0.4 of its atom's shortest bond.", "A label such as V1 counts that element's sites, in the structure's order.", "The polarisation is averaged over about 0.1 eV.", "Moments that are too large can reverse the polarisation's sign, as they do in iron.", "Eu's filled 4f levels lie too high, and can add states of one spin at the Fermi level, so the polarisation may be far too large.", "r²SCAN puts Eu's filled 4f levels too high, which narrows the gap of a compound of divalent Eu or closes it, and its volume can be 5% too small. It also binds trivalent Eu too weakly, by about 0.6 eV for each Eu atom beyond its usual error, in our test against measurement."], "caution": "Some of these results are doubtful; see the notes after them.", "structure": {"cell": {"a": 5.289, "b": 7.715, "c": 5.361, "beta": 90.08}, "sites": [["Ca", "1a", 0, 0, 0], ["Ca", "1a", 0.495, 0, 0.5024], ["Ca", "1b", 0.5017, 0.5, 0.5774], ["Eu", "1b", 0.9941, 0.5, 0.0731], ["V", "2c", 0.497, 0.2468, 0.0399], ["V", "2c", 0.998, 0.2472, 0.54], ["O", "1a", 0.5634, 0, 0.059], ["O", "1a", 0.9304, 0, 0.5492], ["O", "1b", 0.0637, 0.5, 0.5337], ["O", "1b", 0.4367, 0.5, 0.0215], ["O", "2c", 0.2121, 0.2198, 0.2405], ["O", "2c", 0.2793, 0.2153, 0.7429], ["O", "2c", 0.7148, 0.285, 0.3357], ["O", "2c", 0.7801, 0.2778, 0.8356]], "relaxed_in": "r²SCAN+U (U = 1 eV on V)", "starting_structure": "a guess, made by putting other elements into another crystal's structure, and relaxing or resizing it with learned potentials"}, "values": {"magnetic_order": "ferrimagnetic", "kind_of_order_is_decided_in_this_method": false, "net_moment_μB_per_formula_unit": 6.49, "magnetisation_T": 0.35, "site_moments_μB": {"Eu": 6.27, "V1": [0.9, -0.86], "V2": [0.87, -0.87], "O5": [0.04, -0.04], "O6": [0.04, -0.04], "O7": [0.04, -0.04], "O8": [0.03, -0.03]}, "spin_polarisation_at_fermi_level_percent": 77, "list_of_orders": [{"order": "the ground state's order (spins opposed in none of the V1–V2 pairs at 3.77 Å, all of the V1–V1 pairs at 3.81 Å, all of the V2–V2 pairs at 3.82 Å, all at 3.90 Å and half of the Eu–V2 pairs at 3.18 Å)", "energy_meV_per_magnetic_atom": -21}, {"order": "spins opposed in none of the V1–V2 pairs at 3.77 Å, all of the V1–V1 pairs at 3.81 Å, all of the V2–V2 pairs at 3.82 Å, none at 3.90 Å and none of the Eu–V2 pairs at 3.18 Å", "energy_meV_per_magnetic_atom": -13.5}, {"order": "spins opposed in none of the V1–V2 pairs at 3.77 Å, all of the V1–V1 pairs at 3.81 Å, all of the V2–V2 pairs at 3.82 Å, none at 3.90 Å and all of the Eu–V2 pairs at 3.18 Å", "energy_meV_per_magnetic_atom": -5.6}, {"order": "parallel spins", "energy_meV_per_magnetic_atom": 0}, {"order": "Eu opposed to V (spins opposed in none of the V1–V2 pairs at 3.77 Å, none of the V1–V1 pairs at 3.81 Å, none of the V2–V2 pairs at 3.82 Å, none at 3.90 Å and all of the Eu–V2 pairs at 3.18 Å)", "energy_meV_per_magnetic_atom": 8.2}, {"order": "spins opposed in all of the V1–V2 pairs at 3.77 Å, all of the V1–V1 pairs at 3.81 Å, all of the V2–V2 pairs at 3.82 Å, all at 3.90 Å and half of the Eu–V2 pairs at 3.18 Å", "energy_meV_per_magnetic_atom": 18.5}]}, "ground_state": {"method": "r²SCAN+U", "program": "dft", "energy_above_hull_meV_per_atom": 0}, "notes_on_the_results": {"notes": ["By their coarse meshes of k-points, the list's energies can be several meV off.", "Its Eu has a moment of about 6 μB, which marks it as trivalent, or nearly so. The real trivalent ion has no moment in its ground state, since its orbital moment, which is left out here, cancels its spin. r²SCAN+U also puts its one empty majority-spin 4f level at or just above the Fermi level, which closes any real gap or makes it far too narrow.", "The magnetic order is undecided, since most of the net moment is that of Eu spins, alone or in chains or layers, on which the other spins' couplings largely cancel, and no order was obtained that differs only in that these alternate. The values are for the one that ends lowest. V spins are parallel out to 3.77 Å, and opposed in all of the V1–V1 pairs at 3.81 Å and in all of the V2–V2 pairs at 3.81 Å. The pairs of V spins that O bridges at over 140° are V–O–V at 3.77 Å (155 to 157°), all parallel; and V–O–V at 3.81 Å (158 to 159°) and 3.90 Å (160 to 161°), all opposed.", "This is the lowest state found from 38 collinear starts. The list's distances and energies, per Eu or V atom, are from rougher runs with fewer k-points, on the structure relaxed from parallel spins. With the two compared states relaxed and with the full k-points, this state lies 24 meV per Eu or V atom below parallel spins. The list leaves out further states, from +8.2 up.", "The electrons with a U may settle in several states, and this is the lowest that a search found in this cell.", "The crystal comes out as a metal with its U, which suits insulators: a U favours moments, and an order of charges or orbitals that would open a gap can be missed."]}}